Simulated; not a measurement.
{"formula": "Ba2PdIr3O12", "space_group": "R-3m", "property": "Bader charges", "method": {"name": "r²SCAN, with Bader's analysis of the density", "program": "our DFT code", "known_error": "In our tests on over 100 crystals, our DFT code's and VASP's mean charges of an element differed by 0.01 e in the median, and by about 0.3 e at most, in perchlorates, where our DFT code's match a calculation with all the electrons."}, "notes": ["Sites are numbered by element in the order of the structure's list, and are given only where an element's atoms differ by 0.05 e or more.", "A Bader charge is not an oxidation state: in a salt it's usually smaller, and in an alloy it also counts how the atoms share the space.", "Our own script averages the atoms' charges, and gives any maximum of the density on a bond between two like atoms of a non-metal or metalloid to those atoms.", "Electrons between the atoms, as in an electride, count as an atom's unless the density has a maximum there.", "The values leave out spin–orbit coupling.", "The remaining notes are on the crystal's structure and ground state.", "Without a U, r²SCAN can turn an insulating oxide or halide with moments into a metal.", "The magnetic orders were compared without spin–orbit coupling, which is strong on Ir, and can change which is lowest.", "r²SCAN can give a metal moments that are too large, or that the real one lacks, and can choose the wrong order."], "caution": "The crystal's structure or ground state is in some doubt; see the notes after the results.", "values": {"mean_charges_e": {"Ba": 1.71, "Pd": 1.48, "Ir": 2.18, "O": -0.95}, "charges_of_unlike_sites_e": {"O1": -0.98, "O2": -0.93}, "mean_basin_volumes_Å3": {"Ba": 26.6, "Pd": 11.5, "Ir": 11.0, "O": 12.3}}, "structure": {"cell": {"a": 7.114, "c": 16.777}, "sites": [["Ba", "6c", 0, 0, 0.3827], ["Pd", "3a", 0, 0, 0], ["Ir", "9d", 0.5, 0, 0.5], ["O", "18h", 0.1398, 0.8602, 0.1832], ["O", "18h", 0.1451, 0.8549, 0.9452]], "relaxed_in": "r²SCAN", "starting_structure": "a calculated one from the Alexandria database"}, "ground_state": {"method": "r²SCAN", "program": "our DFT code", "energy_above_hull_meV_per_atom": 35, "magnetic_order": "ferrimagnetic"}, "notes_on_the_results": {"notes": ["The remaining notes are on the crystal's structure and ground state.", "In its magnetic order, a distortion strains the crystal by up to 0.3% and shifts atoms by up to 0.07 Å, which is averaged out in the structure that is given.", "Spin–orbit coupling takes the ground state's density of states at the Fermi level from 0.29 to 0.37 per eV per atom.", "Spin–orbit coupling takes the ground state's largest spin moment from 0.40 to 0.21 μB."]}, "run_times": {"this_property": ["Our DFT code, r²SCAN single point with Bader charges (18 atoms, 484 k-points, spin-polarised): 86 s on 16 vCPUs (AMD EPYC)."]}}